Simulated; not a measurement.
{"material": "amorphous SiO₂/largely crystalline HfO₂ with an oxide layer of 50% Al and 50% Ce, at 10.9×10¹⁴ cations/cm²", "family": "thinner and thicker dipole layers between amorphous silica and largely crystalline hafnia", "design": {"dopant": "Al", "codopant": "Ce", "share": 50, "cations": 12}, "added_cations_1e14_per_cm2": {"Al": 5.44, "Ce": 5.44}, "method": "Learned potentials made this structure. NEP89 quenched the two films, and PET-MAD relaxed them, and then, with every mass set to 25 u, melted the middle of the stack at 5000 K, held it at 3200 K for 4.5 ps, cooled it to 1400 K in 9 ps and then to 100 K, and relaxed it. r²SCAN at 500 eV (PAW, Γ point, dipole correction) then relaxed it for up to 12 steps, towards 0.12 eV/Å. Atoms tagged 0 stayed where the potentials put them, and those tagged 2 moved as one body. The undoped stacks' and crystalline oxides' values were calculated beforehand in the DFT code, with the same PAW files. A threshold shift is the vacuum step of a blank, which is the same stack with a layer of HfO₂, less this stack's. The blank's layer has as many cations as this one. What HSE06 adds to the blank is taken from a blank with eight. No cell was tested for whether bonds still join the silica to the hafnia.", "check_against_measurements": "At this dose the method failed its check. With La, Al and Y, mean shifts from the blank were 0.37 V off, where predicting no shift gives 0.29, though the three came out in the measured order. From the stack with no layer, which wasn't the check's zero, they were 0.20 V off. The measured values were interpolated or scaled from other doses, and the other elements and quantities are unchecked at this one. Measured with Al alone, in other stacks: +40 mV for each 10¹⁴/cm² (Suarez-Segovia et al., IEEE Electron Device Letters), and +0.12 V for 0.56 nm of its oxide (Zheng et al., IEEE Transactions on Electron Devices, 2022). No measured shift was compared for Ce.", "limits": "There is no silicon channel, gate metal or fixed charge, and the layer was put at the interface by hand. The potentials have no explicit long-range electrostatics. PET-MAD's energies favour large dipoles more than r²SCAN's do, so it probably exaggerates differences between layers. The slab's free faces can set its gap. The melt's height is fixed by an assumed volume for each oxide, which the added thickness mostly repeats.", "note": "This is one small glass. Its step scatters from glass to glass by 0.6 to 1.2 V, depending on the layer, so only the mean of many is a prediction. A state's shares are as the DFT code divides it among the atoms, and another division would give other shares.", "zero_of_the_shifts": "The blank only adds HfO₂ to HfO₂, which should shift nothing, yet its vacuum step lies 0.41 ± 0.05 V from that of the stack with no layer, for an unknown cause. So the zero of these shifts is unsure by about that much, and those from the blank were mostly more negative than the measured ones.", "threshold_shift_of_all_cells_V": {"mean": -0.475, "standard_error": 0.065, "cells": 122, "mean_from_the_stack_with_no_layer": -0.058}, "r2SCAN": {"vacuum_step_hafnia_less_silica_eV": -1.014, "slab_gap_eV": 1.431, "highest_filled_state_shares": {"O": 0.87, "Si": 0.0, "Hf": 0.02, "Ce": 0.11, "Al": 0.01}, "lowest_empty_state_shares": {"O": 0.04, "Si": 0.0, "Hf": 0.0, "Ce": 0.96, "Al": 0.0}, "threshold_shift_V": -0.969, "largest_force_left_eV_per_angstrom": 0.058, "dopants": {"Al": {"effective_coordination_number": 4.26, "oxygen_bond_angstrom": 1.8, "share_of_its_oxygens_on_Si": 0.46, "share_of_its_oxygens_on_Hf": 0.54}, "Ce": {"effective_coordination_number": 4.72, "oxygen_bond_angstrom": 2.226, "share_of_its_oxygens_on_Si": 0.23, "share_of_its_oxygens_on_Hf": 0.65}}, "Si_O_Si_bridges": 40, "oxygens_on_one_Si": 15, "O_O_bonds": 0}, "structure_from_the_learned_potentials": {"cell_angstrom": [10.5, 10.5, 30.0], "elements": "O Si O O O O O O O O O O O Si Si Si O O Si Si O O O O Si Si O Si Si O Si O Si O O O O Si O Si Si O O O Si O O O O O Si O O O O O O O Si O Si O Si O O Si Si Si Si O O O Hf O O Hf Hf O O O O O O O O O O O O Hf O O O Hf O Hf O O O O O O Hf O Hf O O Hf Hf Hf O O Hf O O O Hf Hf O O O O Hf O Hf Hf O Hf O Hf O Hf O O Hf Hf O O O Hf O O O Hf O O Ce O Ce O O O O O O O O O Ce O Al O Ce O O Al Ce O O O O Al Al Al O Ce Al", "tags": "011001110001000011001101111100011001001110000010100101100001111000110011111211222221112122211112112122211122112122221122112121221122211222111212111111111111111111111111111111111", "positions_angstrom": [[9.02, 7.674, 5.922], [9.788, 7.405, 11.144], [4.004, 3.079, 16.119], [6.569, 7.898, 8.532], [5.704, 0.952, 7.574], [3.972, 5.33, 12.382], [9.567, 5.982, 11.928], [2.904, 1.42, 9.78], [7.184, 9.766, 5.985], [5.627, 4.313, 5.356], [6.888, 3.154, 7.241], [1.356, 4.617, 11.478], [9.786, 10.264, 5.882], [10.114, 6.482, 6.261], [3.222, 9.884, 6.203], [6.782, 3.162, 5.613], [9.624, 8.669, 12.113], [8.594, 7.62, 10.088], [4.653, 4.762, 6.622], [9.652, 3.538, 5.897], [5.577, 5.972, 10.199], [0.701, 7.282, 10.376], [3.261, 10.345, 7.755], [5.708, 2.898, 9.565], [5.461, 5.389, 11.711], [2.008, 7.894, 9.65], [0.793, 8.975, 14.006], [9.934, 9.597, 13.399], [9.175, 4.836, 8.519], [6.327, 1.685, 5.122], [5.993, 0.391, 6.05], [7.251, 9.883, 10.23], [3.769, 8.899, 11.996], [0.166, 2.249, 5.756], [3.303, 5.57, 6.198], [9.621, 3.438, 12.446], [5.41, 5.811, 7.588], [2.508, 6.942, 6.615], [5.388, 9.077, 11.856], [6.376, 2.571, 10.967], [7.796, 8.722, 9.231], [2.224, 7.022, 8.207], [3.272, 8.268, 6.122], [9.987, 6.098, 7.853], [8.67, 9.215, 6.413], [1.891, 0.118, 5.581], [6.317, 6.265, 12.758], [4.352, 3.371, 7.459], [3.168, 10.423, 11.881], [10.084, 5.055, 5.45], [0.534, 0.724, 6.285], [9.786, 4.336, 9.909], [1.067, 7.062, 5.903], [3.533, 2.684, 11.934], [7.852, 2.05, 11.028], [8.748, 9.251, 8.035], [8.274, 3.358, 5.041], [9.363, 3.619, 7.48], [5.638, 2.512, 8.047], [1.718, 9.491, 9.542], [6.475, 10.249, 11.611], [6.17, 3.893, 11.839], [10.278, 4.529, 11.439], [4.597, 10.316, 5.482], [0.81, 0.624, 7.914], [6.348, 6.304, 8.788], [3.649, 1.31, 11.23], [5.603, 3.147, 15.708], [2.168, 0.381, 8.804], [7.698, 5.417, 8.783], [9.389, 3.783, 19.11], [3.221, 7.916, 10.802], [2.122, 4.921, 20.868], [3.721, 5.958, 21.293], [5.881, 6.474, 20.158], [2.031, 0.726, 24.526], [1.947, 10.07, 20.677], [3.786, 0.644, 20.892], [3.78, 7.125, 24.958], [3.78, 9.932, 24.899], [7.278, 9.934, 24.906], [7.282, 1.876, 24.957], [3.78, 4.683, 24.904], [8.66, 6.473, 19.662], [7.351, 3.883, 21.14], [0.986, 6.159, 17.381], [9.02, 4.729, 22.95], [7.405, 1.07, 17.299], [9.029, 7.451, 23.143], [9.029, 0.729, 24.529], [5.529, 9.977, 22.945], [2.047, 8.37, 16.064], [6.203, 0.716, 19.602], [5.455, 9.879, 20.844], [4.476, 6.822, 16.511], [2.03, 5.977, 24.531], [4.381, 1.25, 17.835], [3.285, 6.577, 18.819], [9.019, 9.978, 22.944], [1.884, 3.409, 13.893], [7.278, 4.685, 24.912], [5.529, 4.729, 22.949], [5.531, 0.728, 24.53], [9.134, 9.261, 19.037], [5.471, 4.738, 20.854], [4.973, 8.853, 18.996], [3.78, 1.873, 24.956], [0.281, 3.314, 23.43], [0.27, 2.276, 19.708], [3.712, 2.151, 19.553], [2.028, 4.725, 22.948], [0.358, 0.802, 21.13], [3.782, 8.563, 23.428], [2.031, 2.198, 23.139], [5.53, 7.45, 23.145], [2.027, 9.974, 22.943], [0.643, 6.83, 15.571], [9.197, 4.962, 20.728], [0.278, 9.933, 24.896], [0.281, 7.125, 24.956], [3.804, 8.608, 21.251], [6.997, 9.363, 16.274], [0.281, 8.562, 23.426], [4.276, 9.755, 16.478], [7.28, 3.319, 23.433], [9.114, 10.117, 20.799], [7.282, 7.127, 24.959], [3.781, 3.314, 23.43], [0.356, 3.541, 21.295], [3.3, 8.252, 17.615], [0.282, 1.874, 24.955], [9.029, 5.979, 24.534], [5.532, 2.201, 23.144], [1.925, 8.925, 18.989], [5.862, 10.249, 17.715], [5.531, 5.978, 24.534], [9.03, 2.202, 23.142], [0.279, 4.683, 24.902], [7.295, 9.163, 21.312], [7.839, 0.709, 15.336], [3.755, 3.405, 21.324], [2.03, 7.448, 23.141], [0.519, 6.02, 20.535], [7.28, 8.568, 23.43], [10.02, 0.685, 13.022], [1.217, 3.26, 16.733], [7.382, 2.68, 18.727], [7.262, 6.732, 15.095], [0.58, 2.315, 14.912], [2.208, 3.676, 19.254], [1.906, 1.148, 19.239], [3.475, 8.499, 13.551], [5.283, 3.518, 19.238], [6.739, 3.542, 16.784], [7.334, 0.294, 12.829], [8.924, 1.375, 19.747], [9.853, 5.406, 14.788], [2.524, 0.667, 15.072], [2.64, 4.72, 17.074], [8.102, 2.442, 14.19], [8.684, 1.835, 12.586], [8.751, 9.382, 14.512], [10.283, 7.575, 18.928], [9.581, 7.713, 16.536], [2.422, 5.777, 15.158], [4.295, 7.21, 20.151], [8.002, 4.944, 14.046], [5.407, 1.128, 11.242], [5.661, 1.503, 15.326], [9.696, 1.123, 15.917], [0.231, 8.802, 21.213], [3.932, 1.125, 16.07], [2.363, 9.444, 14.697], [8.112, 8.144, 15.701], [5.744, 4.327, 14.592], [4.794, 6.491, 14.586], [2.663, 4.098, 12.475]]}, "structure_after_r2SCAN": {"cell_angstrom": [10.5, 10.5, 30.0], "elements": "O Si O O O O O O O O O O O Si Si Si O O Si Si O O O O Si Si O Si Si O Si O Si O O O O Si O Si Si O O O Si O O O O O Si O O O O O O O Si O Si O Si O O Si Si Si Si O O O Hf O O Hf Hf O O O O O O O O O O O O Hf O O O Hf O Hf O O O O O O Hf O Hf O O Hf Hf Hf O O Hf O O O Hf Hf O O O O Hf O Hf Hf O Hf O Hf O Hf O O Hf Hf O O O Hf O O O Hf O O Ce O Ce O O O O O O O O O Ce O Al O Ce O O Al Ce O O O O Al Al Al O Ce Al", "tags": "011001110001000011001101111100011001001110000010100101100001111000110011111211222221112122211112112122211122112122221122112121221122211222111212111111111111111111111111111111111", "positions_angstrom": [[9.02, 7.674, 5.922], [9.838, 7.381, 11.108], [4.195, 2.976, 16.177], [6.569, 7.898, 8.532], [5.704, 0.952, 7.574], [4.036, 5.284, 12.383], [9.611, 5.965, 11.899], [2.926, 1.401, 9.787], [7.184, 9.766, 5.985], [5.627, 4.313, 5.356], [6.888, 3.154, 7.241], [1.407, 4.578, 11.501], [9.786, 10.264, 5.882], [10.114, 6.482, 6.261], [3.222, 9.884, 6.203], [6.782, 3.162, 5.613], [9.78, 8.656, 12.06], [8.618, 7.613, 10.086], [4.653, 4.762, 6.622], [9.652, 3.538, 5.897], [5.597, 5.956, 10.202], [0.742, 7.233, 10.339], [3.261, 10.345, 7.755], [5.727, 2.868, 9.569], [5.52, 5.354, 11.708], [2.036, 7.89, 9.643], [0.934, 9.009, 13.995], [10.064, 9.563, 13.359], [9.175, 4.836, 8.519], [6.327, 1.685, 5.122], [5.993, 0.391, 6.05], [7.276, 9.879, 10.222], [3.822, 8.864, 11.984], [0.166, 2.249, 5.756], [3.303, 5.57, 6.198], [9.645, 3.423, 12.395], [5.41, 5.811, 7.588], [2.508, 6.942, 6.615], [5.437, 9.045, 11.84], [6.415, 2.532, 10.961], [7.808, 8.709, 9.233], [2.224, 7.022, 8.207], [3.272, 8.268, 6.122], [9.987, 6.098, 7.853], [8.67, 9.215, 6.413], [1.891, 0.118, 5.581], [6.389, 6.219, 12.751], [4.352, 3.371, 7.459], [3.211, 10.386, 11.882], [10.084, 5.055, 5.45], [0.534, 0.724, 6.285], [9.832, 4.336, 9.886], [1.067, 7.062, 5.903], [3.556, 2.644, 11.951], [7.886, 2.001, 11.023], [8.748, 9.251, 8.035], [8.274, 3.358, 5.041], [9.363, 3.619, 7.48], [5.638, 2.512, 8.047], [1.73, 9.484, 9.542], [6.519, 10.225, 11.616], [6.225, 3.858, 11.829], [10.327, 4.518, 11.42], [4.597, 10.316, 5.482], [0.81, 0.624, 7.914], [6.348, 6.304, 8.788], [3.681, 1.279, 11.234], [5.782, 3.069, 15.715], [2.168, 0.381, 8.804], [7.698, 5.417, 8.783], [9.657, 3.569, 19.112], [3.258, 7.904, 10.784], [2.398, 4.694, 20.875], [3.997, 5.743, 21.239], [6.124, 6.253, 20.067], [2.332, 0.492, 24.524], [2.229, 9.875, 20.692], [4.08, 0.423, 20.886], [4.081, 6.891, 24.956], [4.081, 9.698, 24.897], [7.58, 9.7, 24.904], [7.582, 1.641, 24.955], [4.081, 4.449, 24.902], [8.937, 6.26, 19.709], [7.647, 3.692, 21.128], [1.106, 5.959, 17.3], [9.321, 4.495, 22.948], [7.569, 0.93, 17.238], [9.33, 7.217, 23.141], [9.33, 0.495, 24.527], [5.83, 9.743, 22.943], [2.209, 8.274, 16.071], [6.481, 0.494, 19.59], [5.737, 9.645, 20.832], [4.691, 6.729, 16.512], [2.331, 5.743, 24.529], [4.649, 1.11, 17.832], [3.458, 6.424, 18.761], [9.32, 9.744, 22.942], [1.991, 3.415, 13.96], [7.579, 4.451, 24.91], [5.83, 4.495, 22.947], [5.832, 0.494, 24.528], [9.398, 9.032, 19.048], [5.759, 4.548, 20.852], [5.203, 8.652, 18.958], [4.081, 1.639, 24.954], [0.582, 3.08, 23.429], [0.522, 2.046, 19.698], [3.998, 1.96, 19.575], [2.329, 4.491, 22.946], [0.63, 0.591, 21.127], [4.083, 8.329, 23.426], [2.332, 1.964, 23.137], [5.831, 7.216, 23.143], [2.328, 9.74, 22.941], [0.813, 6.728, 15.531], [9.487, 4.735, 20.738], [0.579, 9.699, 24.894], [0.582, 6.891, 24.954], [4.095, 8.375, 21.234], [7.155, 9.226, 16.22], [0.582, 8.328, 23.424], [4.47, 9.646, 16.456], [7.581, 3.084, 23.431], [9.388, 9.897, 20.799], [7.583, 6.893, 24.957], [4.082, 3.08, 23.428], [0.656, 3.307, 21.284], [3.518, 8.138, 17.59], [0.583, 1.64, 24.953], [9.33, 5.745, 24.532], [5.834, 1.967, 23.142], [2.173, 8.766, 18.994], [6.081, 10.084, 17.71], [5.832, 5.744, 24.532], [9.331, 1.968, 23.14], [0.58, 4.449, 24.9], [7.58, 8.942, 21.309], [7.967, 0.602, 15.256], [4.046, 3.189, 21.325], [2.331, 7.214, 23.139], [0.809, 5.799, 20.534], [7.581, 8.334, 23.428], [10.089, 0.65, 12.974], [1.371, 3.073, 16.786], [7.638, 2.494, 18.702], [7.442, 6.627, 15.064], [0.798, 2.131, 14.94], [2.548, 3.51, 19.219], [2.194, 0.968, 19.259], [3.563, 8.429, 13.534], [5.602, 3.295, 19.272], [6.949, 3.423, 16.772], [7.382, 0.249, 12.841], [9.195, 1.148, 19.718], [10.02, 5.394, 14.679], [2.723, 0.578, 15.093], [2.788, 4.575, 17.086], [8.206, 2.392, 14.18], [8.758, 1.813, 12.565], [8.863, 9.274, 14.428], [10.565, 7.36, 18.946], [9.784, 7.639, 16.477], [2.652, 5.754, 15.113], [4.537, 6.996, 20.079], [8.125, 4.886, 14.024], [5.442, 1.1, 11.253], [5.822, 1.436, 15.279], [9.825, 0.953, 15.838], [0.513, 8.59, 21.206], [4.154, 1.012, 16.079], [2.505, 9.364, 14.719], [8.304, 8.044, 15.657], [5.864, 4.276, 14.619], [4.885, 6.418, 14.576], [2.714, 4.07, 12.512]]}, "run_times": ["melt and quench of 2 cells with the learned potential PET-MAD, 64 runs (177 atoms): 2,208 to 4,843 s each on 4 vCPUs (AMD EPYC, Intel Xeon).", "r²SCAN relaxation, 127 runs (177 atoms): 506 to 12,526 s each on 16 vCPUs (AMD EPYC, Intel Xeon).", "HSE06 single point, 4 runs (177 atoms): 598 to 713 s each on 16 vCPUs (AMD EPYC).", "r²SCAN relaxation, with no result as it passed its time limit: 21,604 s on 16 vCPUs (AMD EPYC)."]}